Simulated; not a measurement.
{"formula": "C13H14N2O2", "space_group": "P-1", "property": "orbital make-up of the electronic states", "method": {"name": "r²SCAN+rVV10, with Löwdin's projections of the states", "program": "our DFT code", "known_error": "In our tests on 61 crystals, our DFT code and VASP agreed within 0.05 eV on a centre and 1 point on a share nine times in ten, but another choice of orbitals often changes a share by 10 to 60% of itself, and typically moves a centre by 0.1 eV, or by 0.3 for an early metal's d and 0.7 for a metal's p."}, "notes": ["Our DFT code projects the states on free atoms' orbitals, made orthogonal by Löwdin's method, and our own script averages over energy, so counts and shares are approximate.", "A shell's centre is the mean energy of the middle 80% of its filled states, over all its element's atoms, and its marks are the means around their 10% and 90% points. Its count includes its share of the bonds, so a formally empty shell has one too.", "What a shell has below the lowest energy that is counted, as in the 2s bands of N, O and F, is left out, so its count can be short.", "Energies are from the valence-band top, and states are counted down to −12 eV. A shell may have gaps between its marks, so its centre is a mean and needn't be a level. Weight in a distant band can pull a mark far out, and the centre too.", "The shares of the highest filled and the lowest empty state are means over any states that are degenerate with them. Those within 0.3 eV can differ, since a flatter band nearby can outweigh that state.", "The rest of the states lies in shells that aren't named, such as most elements' outer s, or in no orbital, as between the atoms.", "The remaining notes are on the crystal's structure and ground state.", "In a crystal of molecules, the gap in r²SCAN+rVV10 was typically 35 to 45% narrower than by G₀W₀ in our tests."], "values": {"filled_shells": {"C 2p": {"electrons_per_atom": 2.8, "centre_eV": -4.4, "lower_mark_eV": -8.7, "upper_mark_eV": -0.6}, "H 1s": {"electrons_per_atom": 0.7, "centre_eV": -5.18, "lower_mark_eV": -9.4, "upper_mark_eV": -2.5}, "O 2p": {"electrons_per_atom": 4.5, "centre_eV": -3.64, "lower_mark_eV": -7.8, "upper_mark_eV": -0.9}, "N 2p": {"electrons_per_atom": 3.2, "centre_eV": -3.8, "lower_mark_eV": -9.2, "upper_mark_eV": -0.3}}, "shares_within_0.3_eV_of_the_valence_band_top_percent": {"C 2p": 67, "N 2p": 31, "O 2p": 1, "H 1s": 1, "the rest": 1}, "shares_within_0.3_eV_of_the_conduction_band_bottom_percent": {"C 2p": 77, "O 2p": 16, "H 1s": 2, "N 2p": 1, "the rest": 4}, "shares_of_the_highest_filled_state_percent": {"C 2p": 69, "N 2p": 27, "O 2p": 1, "H 1s": 1, "the rest": 1}, "shares_of_the_lowest_empty_state_percent": {"C 2p": 76, "O 2p": 16, "H 1s": 2, "N 2p": 1, "the rest": 5}}, "structure": {"cell": {"a": 8.146, "b": 8.146, "c": 10.474, "alpha": 74.29, "beta": 83, "gamma": 58.21}, "sites": [["C", "2i", 0.1356, 0.0329, 0.1292], ["C", "2i", 0.1328, 0.0231, 0.7755], ["C", "2i", 0.162, 0.3158, 0.1571], ["C", "2i", 0.172, 0.1348, 0.2134], ["C", "2i", 0.1857, 0.415, 0.2352], ["C", "2i", 0.2105, 0.0514, 0.3495], ["C", "2i", 0.2216, 0.3329, 0.3714], ["C", "2i", 0.2471, 0.4438, 0.4508], ["C", "2i", 0.2357, 0.1494, 0.428], ["C", "2i", 0.3036, 0.4563, 0.663], ["C", "2i", 0.3314, 0.912, 0.7914], ["C", "2i", 0.3683, 0.7411, 0.891], ["C", "2i", 0.3347, 0.3329, 0.8034], ["H", "2i", 0.0353, 0.1645, 0.7104], ["H", "2i", 0.1367, 0.3794, 0.0512], ["H", "2i", 0.1749, 0.6048, 0.6515], ["H", "2i", 0.1646, 0.0779, 0.0251], ["H", "2i", 0.179, 0.5549, 0.1902], ["H", "2i", 0.2254, 0.8714, 0.1631], ["H", "2i", 0.2213, 0.909, 0.3937], ["H", "2i", 0.2123, 0.3131, 0.8348], ["H", "2i", 0.2675, 0.0831, 0.533], ["H", "2i", 0.3481, 0.4097, 0.8683], ["H", "2i", 0.4276, 0.4715, 0.627], ["H", "2i", 0.4337, 0.9507, 0.7399], ["H", "2i", 0.5064, 0.6172, 0.9334], ["H", "2i", 0.4647, 0.1859, 0.8139], ["O", "2i", 0.2415, 0.601, 0.4034], ["O", "2i", 0.2766, 0.3545, 0.58], ["N", "2i", 0.064, 0.9188, 0.8627], ["N", "2i", 0.2055, 0.7445, 0.9341]], "relaxed_in": "r²SCAN+rVV10", "starting_structure": "a measured one from the Crystallography Open Database"}, "ground_state": {"method": "r²SCAN+rVV10", "program": "our DFT code", "energy_above_hull_meV_per_atom": 200, "magnetic_order": "none"}, "notes_on_the_results": {"notes": ["The remaining notes are on the crystal's structure and ground state.", "Its volume ends 9% smaller than in the measured structure from which it began. The calculation leaves out thermal and zero-point expansion."]}, "run_times": {"this_property": ["Our DFT code, r²SCAN+rVV10 single point with density of states (62 atoms, 48 k-points, 432-point k-mesh for the density of states): 5.0 min on 16 vCPUs (Intel Xeon)."]}}